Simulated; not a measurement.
{"formula": "KCdPdF6", "space_group": "Imma", "property": "magnetic ground state among collinear orders", "method": {"name": "r²SCAN", "program": "dft", "known_error": "On insulators without a U in our tests, it told rightly whether a magnet has a net moment or is an antiferromagnet in 124 of 135, missed measured ordered moments by 0.4 μB on average, and gave an order to 9 of 22 that really have none. Its competing phases and elements may have used any of our builds. Put on one zero, their energies agreed within 0.13 meV per atom in nine of ten, but about one magnetic run in fifty ended in another state."}, "notes": ["The moments are spins alone, and a site's is that within a sphere whose radius is about 0.4 of its atom's shortest bond."], "caution": "Some of these results are doubtful; see the notes after them.", "structure": {"cell": {"a": 7.123, "b": 7.625, "c": 10.198}, "sites": [["K", "4e", 0, 0.25, 0.6542], ["Cd", "4c", 0.25, 0.25, 0.25], ["Pd", "4a", 0, 0, 0], ["F", "4e", 0, 0.25, 0.0954], ["F", "4e", 0, 0.25, 0.3696], ["F", "16j", 0.1929, 0.0364, 0.8668]], "relaxed_in": "r²SCAN", "starting_structure": "a calculated one from the Alexandria database"}, "values": {"magnetic_order": "antiferromagnetic", "kind_of_order_is_decided_in_this_method": true, "net_moment_μB_per_formula_unit": 0.0, "site_moments_μB": {"Pd": [0.59, -0.59]}, "list_of_orders": [{"order": "the ground state's order (spins opposed in all of the Pd–Pd pairs at 3.78 Å, none at 6.24 Å and none at 7.14 Å)", "energy_meV_per_magnetic_atom": -29}, {"order": "spins opposed in all of the Pd–Pd pairs at 3.78 Å, half at 6.24 Å and all at 7.14 Å", "energy_meV_per_magnetic_atom": -29}, {"order": "spins opposed in all of the Pd–Pd pairs at 3.78 Å, all at 6.24 Å and none at 7.14 Å", "energy_meV_per_magnetic_atom": -29}, {"order": "spins opposed in half of the Pd–Pd pairs at 3.78 Å, half at 6.24 Å and none at 7.14 Å", "energy_meV_per_magnetic_atom": -15.0}, {"order": "parallel spins", "energy_meV_per_magnetic_atom": 0}]}, "ground_state": {"method": "r²SCAN", "program": "dft", "energy_above_hull_meV_per_atom": 53}, "notes_on_the_results": {"notes": ["By their coarse meshes of k-points, the list's energies can be several meV off.", "Spins are opposed in all of the Pd–Pd pairs at 3.81 Å. The spins form alternating (010) layers, 3.8 Å apart.", "This is the lowest state found from ten collinear starts. The list's distances and energies, per Pd, are from rougher runs with fewer k-points, on the structure relaxed from parallel spins. With the two compared states relaxed and with the full k-points, this state lies 36 meV per Pd below parallel spins. The list leaves out further states, from −15.0 up.", "Without a U, the gap in r²SCAN of a compound with moments on an open d shell can be several times too narrow."]}}